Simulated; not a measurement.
{"formula": "RbZnF3", "space_group": "Pm-3m", "property": "effective masses", "method": {"name": "r²SCAN without spin–orbit coupling or phonons, as the bare bands' conductivity masses, averaged over each edge's carriers at 300 K", "program": "The DFT code and BoltzTraP2 26.3.1", "known_error": "In our tests against HSE06 with spin–orbit coupling, r²SCAN's mean masses were 8% off for the electrons of 12 semiconductors and 13% off for the holes of nine, which were mostly too light."}, "notes": ["The distance to the next band is the least at one k-point, among the states within 0.1 eV of the edge.", "The remaining notes are on the crystal's structure and ground state.", "The gap of a halide in r²SCAN is typically 25 to 35% too narrow, by our tests."], "values": {"electron_mass_mₑ": 0.45, "electron_density_of_states_mass_mₑ": 0.44, "effective_density_of_conduction_states_at_300_K_per_cm3": 7.3e+18, "conduction_bottom_at": "Γ", "distance_to_the_next_conduction_band_eV": 4.61, "hole_mass_mₑ": 1.3, "hole_density_of_states_mass_mₑ": 8.2, "effective_density_of_valence_states_at_300_K_per_cm3": 5.9e+20, "valence_top_at": "R", "distance_to_the_next_valence_band_eV": 0.0}, "structure": {"cell": {"a": 4.107}, "sites": [["Rb", "1a", 0, 0, 0], ["Zn", "1b", 0.5, 0.5, 0.5], ["F", "3c", 0, 0.5, 0.5]], "relaxed_in": "r²SCAN", "starting_structure": "a calculated one from the Open Quantum Materials Database"}, "ground_state": {"method": "r²SCAN", "program": "dft", "energy_above_hull_meV_per_atom": 0, "magnetic_order": "none"}, "notes_on_the_results": {"notes": ["Two bands meet at the valence top, to within 5 meV."]}, "run_times": {"this_property": ["r²SCAN single point with band energies, 7 runs (5 atoms, 128 k-points): from 4 s (bands at 1 k-point) to 12 s (bands at 320 k-points) on 4 vCPUs (Intel Xeon), summing to 50 s.", "BoltzTraP2, band interpolation and Boltzmann transport (5 atoms, 3 bands, 380 irreducible k-points): 24 s on 4 vCPUs (AMD EPYC).", "Together these used 4.9 vCPU-minutes."]}}